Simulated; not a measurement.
{"formula": "Ti4NiCu", "space_group": "P4/mmm", "property": "relaxed structure and formation energy", "method": {"name": "r²SCAN", "program": "dft", "known_error": "On magnetic metals in our tests, it missed measured formation enthalpies by 0.08 eV per atom and volumes by 2% on average. Its competing phases and elements may have used any of our builds. Put on one zero, their energies agreed within 0.13 meV per atom in nine of ten, but about one magnetic run in fifty ended in another state."}, "notes": ["A learned potential took the relaxation's first steps, and DFT finished it. No distortion of lower symmetry was looked for, except any that an order of spins or orbitals brings, so the crystal may be unstable against one.", "The hull is built from a list of measured and predicted phases of these elements, in the same method. Most of those were relaxed by a learned potential and then loosely by DFT, which in a few left the potential's cell as it was.", "In our tests the cohesive energies of 22 transition metals missed by 0.4 eV per atom on average, and a compound carries its elements' errors in proportion.", "The states at the Fermi level are averaged over about 0.1 eV.", "A label such as Ti1 counts that element's sites, in the structure's order.", "The formation energy is relative to ω-Ti (lower in r²SCAN than its usual form), ferromagnetic fcc Ni and fcc Cu.", "Our list of phases has no other structure of this formula, so none was compared."], "caution": "Some of these results are doubtful; see the notes after them.", "values": {"formation_energy_eV_per_atom": -0.197, "energy_above_hull_meV_per_atom": 1, "cohesive_energy_eV_per_atom": 4.74, "band_gap_eV": 0.0, "states_at_fermi_level_per_eV_per_atom": 0.58, "unenhanced_sommerfeld_coefficient_mJ_per_K2_per_mol_of_atoms": 1.36, "density_g_per_cm3": 5.85, "volume_Å3_per_atom": 14.85, "magnetic_order": "antiferromagnetic", "kind_of_order_is_decided_in_this_method": false, "net_moment_μB_per_formula_unit": 0.0, "dimensions_of_bonding": 3, "is_polar": false, "nearest_neighbours_Å": {"Ti–Ni": 2.6, "Ti–Cu": 2.69}, "neighbours": {"Ti1": "4 Cu at 2.69 Å, 9 Ti (4 at 2.79, 4 at 2.96 and 1 at 3.39 Å) and 1 Ni at 3.40 Å", "Ti2": "4 Ni at 2.60 Å and 9 Ti (4 at 2.79, 4 at 2.96 and 1 at 3.09 Å)", "Ni": "8 Ti at 2.60 Å and 4 Ni at 2.96 Å", "Cu": "8 Ti at 2.69 Å and 4 Cu at 2.96 Å [cuboctahedron]"}, "lowest_mixture_of_other_formulas": [{"formula": "Ti2Cu", "space_group": "I4/mmm", "share_of_atoms": 0.5, "formation_energy_eV_per_atom": -0.117, "structure_is_from": "the Materials Project"}, {"formula": "Ti2Ni", "space_group": "Fd-3m", "share_of_atoms": 0.5, "formation_energy_eV_per_atom": -0.28, "structure_is_from": "the Materials Project"}], "energy_above_that_mixture_meV_per_atom": 1}, "structure": {"cell": {"a": 2.957, "c": 10.186}, "sites": [["Ti", "2g", 0, 0, 0.3337], ["Ti", "2h", 0.5, 0.5, 0.1519], ["Ni", "1a", 0, 0, 0], ["Cu", "1d", 0.5, 0.5, 0.5]], "relaxed_in": "r²SCAN", "before_relaxation": {"source": "a calculated one from the Open Quantum Materials Database", "space_group": "P4/mmm", "cell": {"a": 2.967, "c": 10.092}, "sites": [["Ti", "2g", 0, 0, 0.332], ["Ti", "2h", 0.5, 0.5, 0.1532], ["Ni", "1a", 0, 0, 0], ["Cu", "1d", 0.5, 0.5, 0.5]]}}, "notes_on_the_results": {"notes": ["The relaxed crystal is itself among the listed phases, one from OQMD.", "The magnetic order is undecided, since the lowest states are too close to rank with confidence. Only some starts reach its moments, and DFT often gives such a metal moments that the real one lacks, so this one's may not be real."]}, "run_times": {"relaxation_and_ground_state": ["The learned potential PET-OMat, first guess at the structure, which DFT may not use (6 atoms): 11 s on 4 vCPUs (AMD EPYC).", "r²SCAN single point, 13 runs: from 6 s (6 atoms, 392 k-points, light settings) to 32 s (12 atoms, 216 k-points, spin-polarised, light settings) on 4 vCPUs (AMD EPYC), summing to 3.3 min.", "r²SCAN single point (12 atoms, 486 k-points, spin-polarised): 14 s on 16 vCPUs (AMD EPYC).", "r²SCAN relaxation (6 atoms, 486 k-points, 4 steps): 12 s on 4 vCPUs (AMD EPYC).", "r²SCAN relaxation (12 atoms, 486 k-points, spin-polarised, 5 steps): 19 s on 16 vCPUs (AMD EPYC).", "r²SCAN single point with band energies (12 atoms, 486 k-points, bands at 126 k-points, spin-polarised): 28 s on 16 vCPUs (AMD EPYC).", "Together these used 31 vCPU-minutes."]}}